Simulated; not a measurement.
{"material": "amorphous Si₀.₆Ca₀.₄O₁.₆ on monolayer MoS₂", "family": "amorphous insulators on monolayer channels", "design": {"channel": "MoS2", "host": "Si", "guest": "Ca", "share": 0.4, "nitrogen": 0}, "what": "one cell of amorphous Si₀.₆Ca₀.₄O₁.₆", "formula": "Ca18O72Si27", "method": "Quenched from the melt with the learned potential PET-MAD, which also gave the vibrations, and relaxed with its cell in r²SCAN (our DFT code). The gap with vibrations is from one snapshot, so its difference from the gap at rest is noisy. A gap is at Γ. It passes over one filled level for every 20 anions, and up to as many empty ones that are spread over fewer than ten atoms. The optical permittivity is from r²SCAN in VASP.", "check_against_measurements": {"summary": "This method failed its check, against 20 barriers for holes by photoemission on MoS₂ and WS₂ of one or more layers. A change of insulator was 1.31 eV off (root mean square), where 0.5 was allowed and predicting no change gives 1.28. The values were 1.0 eV off, and the worst, one each of TiO₂ and ZnO, 2.5 eV. Three changes of channel on silica were 0.95 eV off, against 0.57. Six conduction edges by internal photoemission were from 0.4 eV too low to 1.4 eV too high. These figures are from before hydrogen was tethered to the anions in the melt. The channel's gap, which the barrier for electrons subtracts, is unchecked, as are the density, the permittivity and the bonds.", "properties": {}}, "caveats": ["By our own rule, a cell is partly crystallised if its cations' strongest Bragg peak is over half a perfect crystal's. Glassy ones have 0.15 to 0.4 of it, and some lie between.", "The hybrid's gaps of these glasses can miss those of real films by about 2 eV either way. Silica's is 9.9 eV against a measured 8.9 (Afanas'ev and Stesmans, 2000)."], "quench_ps": 13.8, "partly_crystallised": false, "density_g_cm3": 2.608, "optical_permittivity_zz": 2.481, "gap_ev": {"r2scan": 5.088, "hse06": 6.155, "dielectric_dependent_pbe0": 8.4, "dielectric_dependent_pbe0_with_vibrations": 8.076}, "cations": {"Ca": {"anions_around": 5.722, "median_bond_angstrom": 2.38}, "Si": {"anions_around": 4.037, "median_bond_angstrom": 1.635}}, "largest_force_left_ev_angstrom": 0.06, "structure_from_learned_potential": {"lattice_angstrom": [[11.951, 0.0, 0.0], [0.0, 11.951, 0.0], [0.0, 0.0, 11.951]], "sites_fractional": [["O", 0.2057, 0.6377, 0.1181], ["O", 0.8882, 0.745, 0.6602], ["O", 0.513, 0.5795, 0.7961], ["O", 0.4157, 0.4638, 0.3215], ["Ca", 0.1696, 0.227, 0.5616], ["O", 0.5872, 0.1743, 0.7776], ["O", 0.5798, 0.7546, 0.6842], ["Ca", 0.1731, 0.1606, 0.19], ["Si", 0.912, 0.1244, 0.6815], ["Ca", 0.3809, 0.5746, 0.5039], ["O", 0.9441, 0.1231, 0.0609], ["Ca", 0.9003, 0.6356, 0.8017], ["Si", 0.4523, 0.814, 0.0457], ["O", 0.8415, 0.4534, 0.534], ["Ca", 0.694, 0.8696, 0.262], ["O", 0.9913, 0.7071, 0.4593], ["Ca", 0.1166, 0.807, 0.0893], ["Si", 0.7202, 0.417, 0.2096], ["Si", 0.2647, 0.2209, 0.8943], ["Ca", 0.2443, 0.7616, 0.7789], ["O", 0.0271, 0.0418, 0.2443], ["O", 0.5759, 0.4731, 0.4494], ["O", 0.9845, 0.3669, 0.9488], ["O", 0.9501, 0.9181, 0.4089], ["Si", 0.001, 0.728, 0.5952], ["Si", 0.9211, 0.0266, 0.3348], ["O", 0.0835, 0.2641, 0.3555], ["O", 0.8387, 0.9897, 0.2231], ["O", 0.7805, 0.3068, 0.2602], ["O", 0.2109, 0.4298, 0.2889], ["O", 0.3297, 0.5958, 0.9213], ["Ca", 0.4779, 0.3254, 0.0586], ["O", 0.2749, 0.5962, 0.6778], ["Si", 0.5573, 0.501, 0.3145], ["Si", 0.52, 0.9503, 0.4247], ["O", 0.1781, 0.0015, 0.0677], ["Si", 0.2064, 0.5957, 0.9918], ["Si", 0.6274, 0.6441, 0.7444], ["O", 0.3987, 0.8763, 0.7382], ["O", 0.9659, 0.9086, 0.049], ["O", 0.5796, 0.3989, 0.2153], ["O", 0.603, 0.9692, 0.6965], ["O", 0.9653, 0.9979, 0.6736], ["O", 0.1944, 0.5466, 0.4846], ["O", 0.3597, 0.1711, 0.5856], ["Ca", 0.6985, 0.4669, 0.9219], ["Si", 0.7587, 0.4569, 0.6389], ["O", 0.5392, 0.2544, 0.4724], ["O", 0.3342, 0.7048, 0.3671], ["O", 0.0544, 0.7747, 0.2633], ["O", 0.1678, 0.0379, 0.5891], ["O", 0.3648, 0.308, 0.9053], ["Si", 0.5129, 0.8708, 0.6694], ["Si", 0.9432, 0.0105, 0.1311], ["Si", 0.9569, 0.7928, 0.3528], ["O", 0.7177, 0.0605, 0.8734], ["Si", 0.097, 0.3589, 0.0182], ["O", 0.4987, 0.8558, 0.3246], ["O", 0.5217, 0.4976, 0.996], ["O", 0.7048, 0.5227, 0.2953], ["O", 0.1506, 0.9411, 0.786], ["Ca", 0.3126, 0.0476, 0.7161], ["Ca", 0.8512, 0.5774, 0.3954], ["O", 0.7762, 0.1067, 0.6581], ["Ca", 0.9963, 0.3399, 0.7593], ["O", 0.0532, 0.6115, 0.651], ["O", 0.0975, 0.823, 0.6156], ["O", 0.1518, 0.4125, 0.6617], ["O", 0.4479, 0.0673, 0.4061], ["O", 0.3109, 0.0901, 0.9161], ["O", 0.5335, 0.6383, 0.299], ["O", 0.9342, 0.1677, 0.8071], ["O", 0.1776, 0.4615, 0.9853], ["O", 0.7709, 0.4492, 0.0907], ["Si", 0.302, 0.0034, 0.0214], ["Si", 0.552, 0.3754, 0.5429], ["Si", 0.4174, 0.1862, 0.4685], ["Si", 0.4672, 0.5956, 0.9258], ["O", 0.0671, 0.3401, 0.1514], ["O", 0.4095, 0.7569, 0.1594], ["Ca", 0.8533, 0.2797, 0.06], ["Si", 0.1664, 0.5392, 0.6146], ["O", 0.168, 0.2408, 0.9936], ["Ca", 0.9083, 0.3016, 0.436], ["O", 0.9934, 0.4689, 0.324], ["Ca", 0.3349, 0.4244, 0.755], ["O", 0.3435, 0.8763, 0.9873], ["O", 0.3389, 0.2904, 0.1803], ["O", 0.5367, 0.1223, 0.9951], ["Ca", 0.0317, 0.0432, 0.9077], ["Si", 0.5242, 0.04, 0.1042], ["O", 0.663, 0.3586, 0.6204], ["Ca", 0.1681, 0.6262, 0.3144], ["O", 0.4793, 0.8884, 0.538], ["O", 0.8336, 0.7535, 0.3163], ["Si", 0.4372, 0.7359, 0.2914], ["O", 0.4395, 0.4131, 0.603], ["O", 0.5019, 0.7225, 0.9622], ["O", 0.5492, 0.9068, 0.0726], ["O", 0.2059, 0.2179, 0.7746], ["Si", 0.094, 0.9539, 0.6612], ["O", 0.8633, 0.126, 0.397], ["O", 0.603, 0.076, 0.2015], ["O", 0.7165, 0.6475, 0.8445], ["Si", 0.3308, 0.3614, 0.2928], ["O", 0.1281, 0.679, 0.918], ["Si", 0.6753, 0.0723, 0.7403], ["Ca", 0.6786, 0.1552, 0.3487], ["O", 0.3307, 0.266, 0.395], ["O", 0.9693, 0.2188, 0.6014], ["O", 0.827, 0.4498, 0.7572], ["Si", 0.0836, 0.3793, 0.2855], ["O", 0.6796, 0.5702, 0.6426], ["O", 0.6804, 0.2777, 0.9615], ["O", 0.3868, 0.0444, 0.1216], ["O", 0.6498, 0.9768, 0.4133], ["Si", 0.6334, 0.1652, 0.9083]]}, "structure_after_r2scan": {"lattice_angstrom": [[11.738, 0.276, 0.046], [0.276, 11.82, 0.1], [0.046, 0.1, 12.086]], "sites_fractional": [["O", 0.2041, 0.6381, 0.1183], ["O", 0.9107, 0.7636, 0.7143], ["O", 0.5148, 0.6219, 0.7959], ["O", 0.4156, 0.4672, 0.3253], ["Ca", 0.1586, 0.2231, 0.5364], ["O", 0.5999, 0.1953, 0.7835], ["O", 0.6219, 0.7915, 0.7175], ["Ca", 0.1903, 0.1495, 0.192], ["Si", 0.9031, 0.1259, 0.6605], ["Ca", 0.38, 0.5953, 0.526], ["O", 0.9119, 0.1067, 0.0278], ["Ca", 0.9267, 0.6193, 0.8305], ["Si", 0.4551, 0.8044, 0.0597], ["O", 0.8462, 0.4711, 0.5299], ["Ca", 0.6882, 0.8773, 0.2519], ["O", 0.9529, 0.7256, 0.4875], ["Ca", 0.1085, 0.8062, 0.1145], ["Si", 0.7192, 0.4268, 0.1939], ["Si", 0.2614, 0.2101, 0.9007], ["Ca", 0.2413, 0.7492, 0.7812], ["O", 0.0154, 0.0565, 0.2234], ["O", 0.5947, 0.464, 0.436], ["O", 0.9971, 0.3728, 0.9451], ["O", 0.9551, 0.9344, 0.401], ["Si", 0.9958, 0.7329, 0.6161], ["Si", 0.9156, 0.0395, 0.3227], ["O", 0.0871, 0.2572, 0.3512], ["O", 0.8271, 0.003, 0.2195], ["O", 0.78, 0.3125, 0.2467], ["O", 0.21, 0.4262, 0.2899], ["O", 0.3289, 0.6152, 0.925], ["Ca", 0.4771, 0.3196, 0.0532], ["O", 0.2679, 0.5755, 0.6867], ["Si", 0.5572, 0.5062, 0.3091], ["Si", 0.528, 0.9495, 0.4338], ["O", 0.1796, 0.9835, 0.082], ["Si", 0.2059, 0.5959, 0.9937], ["Si", 0.6448, 0.6615, 0.759], ["O", 0.397, 0.8671, 0.7266], ["O", 0.9496, 0.8942, 0.0581], ["O", 0.5767, 0.4126, 0.2027], ["O", 0.569, 0.0051, 0.6854], ["O", 0.9594, 0.9962, 0.6507], ["O", 0.1976, 0.5562, 0.4873], ["O", 0.3567, 0.1949, 0.6054], ["Ca", 0.7041, 0.4468, 0.9048], ["Si", 0.7688, 0.4686, 0.6386], ["O", 0.5473, 0.2517, 0.4851], ["O", 0.3322, 0.7202, 0.3835], ["O", 0.0572, 0.7645, 0.291], ["O", 0.1719, 0.035, 0.5868], ["O", 0.3697, 0.2857, 0.9015], ["Si", 0.5209, 0.8769, 0.6727], ["Si", 0.9286, 0.0113, 0.1198], ["Si", 0.9515, 0.8011, 0.3692], ["O", 0.7228, 0.0456, 0.8513], ["Si", 0.1067, 0.3607, 0.0215], ["O", 0.4959, 0.8672, 0.3296], ["O", 0.5181, 0.4763, 0.9607], ["O", 0.7063, 0.5323, 0.2786], ["O", 0.1355, 0.9356, 0.7818], ["Ca", 0.3051, 0.0449, 0.7188], ["Ca", 0.8456, 0.5884, 0.3869], ["O", 0.7651, 0.1102, 0.6372], ["Ca", 0.0073, 0.3221, 0.7593], ["O", 0.0461, 0.6042, 0.653], ["O", 0.104, 0.8173, 0.6097], ["O", 0.1474, 0.3972, 0.6389], ["O", 0.4433, 0.0651, 0.4407], ["O", 0.299, 0.0731, 0.9121], ["O", 0.5291, 0.6453, 0.3029], ["O", 0.9207, 0.159, 0.7874], ["O", 0.1949, 0.4577, 0.9963], ["O", 0.7708, 0.4535, 0.0749], ["Si", 0.2974, 0.9897, 0.0199], ["Si", 0.5657, 0.38, 0.5392], ["Si", 0.4216, 0.193, 0.4891], ["Si", 0.4686, 0.5972, 0.9219], ["O", 0.0646, 0.342, 0.151], ["O", 0.3936, 0.772, 0.1747], ["Ca", 0.8687, 0.2829, 0.0666], ["Si", 0.1626, 0.5308, 0.6127], ["O", 0.1779, 0.2368, 0.009], ["Ca", 0.8978, 0.3145, 0.429], ["O", 0.9874, 0.4652, 0.3237], ["Ca", 0.3316, 0.3665, 0.726], ["O", 0.3548, 0.8669, 0.9833], ["O", 0.352, 0.2853, 0.1919], ["O", 0.5464, 0.1043, 0.9841], ["Ca", 0.9463, 0.9901, 0.8738], ["Si", 0.5224, 0.0352, 0.0991], ["O", 0.6769, 0.368, 0.6181], ["Ca", 0.1874, 0.6217, 0.3148], ["O", 0.5089, 0.8647, 0.5388], ["O", 0.8317, 0.7692, 0.3173], ["Si", 0.4327, 0.7493, 0.303], ["O", 0.4523, 0.4264, 0.5976], ["O", 0.514, 0.6982, 0.9997], ["O", 0.5528, 0.8969, 0.0836], ["O", 0.1956, 0.2238, 0.7859], ["Si", 0.0935, 0.9499, 0.6538], ["O", 0.8576, 0.14, 0.3872], ["O", 0.5908, 0.0793, 0.198], ["O", 0.7315, 0.6357, 0.8578], ["Si", 0.337, 0.3609, 0.2994], ["O", 0.1127, 0.6658, 0.9177], ["Si", 0.6673, 0.0847, 0.7266], ["Ca", 0.6734, 0.163, 0.3349], ["O", 0.3356, 0.2694, 0.4062], ["O", 0.9641, 0.2211, 0.5865], ["O", 0.839, 0.4454, 0.7526], ["Si", 0.083, 0.376, 0.2833], ["O", 0.6854, 0.5852, 0.6519], ["O", 0.6964, 0.2586, 0.9719], ["O", 0.3825, 0.0451, 0.111], ["O", 0.6542, 0.9833, 0.4067], ["Si", 0.6481, 0.1556, 0.9078]]}, "run_times": ["r²SCAN and HSE06 on the channel in our DFT code, 2 runs (3 to 12 atoms): 8 to 30 s each on 16 vCPUs (AMD EPYC, Intel Xeon).", "melt, quench and vibrations of the glass with PET-MAD, 6 runs (117 atoms): 1,856 to 2,880 s each on 4 vCPUs (AMD EPYC).", "r²SCAN relaxation of the glass in our DFT code, 6 runs (117 atoms): 149 to 402 s each on 16 vCPUs (AMD EPYC).", "levels of the glass in our DFT code, once with HSE06 and twice with dielectric-dependent PBE0, 6 runs (117 atoms): 276 to 575 s each on 16 vCPUs (AMD EPYC).", "melt and quench of the film with PET-MAD, 16 runs (142 atoms): 2,393 to 6,678 s each on 4 vCPUs (AMD EPYC).", "relaxation of the sheet on the film with PET-MAD and D3, 16 runs (178 atoms): 488 to 1,239 s each on 4 vCPUs (AMD EPYC).", "r²SCAN+rVV10 relaxation of the stack in our DFT code, 16 runs (178 atoms): 70 to 119 s each on 16 vCPUs (AMD EPYC, Intel Xeon)."]}